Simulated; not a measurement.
{"what": "The least recoil energy that knocks O off a surface, as in sputtering and in the ion step of plasma atomic layer etching", "surface": "fluorinated monoclinic ZrO₂(001), with 7.5 bridging F per nm²", "kick": "It's given to the O atom, along the outward normal.", "series": "Other records change the material, its ending, the modifier, its coverage, the kicked atoms or the angle.", "method": "Born–Oppenheimer molecular dynamics in plane-wave PAW DFT, with r²SCAN in VASP, a cutoff of 400 eV and no dipole correction. It has Γ alone, Gaussian smearing of 0.08 eV, whose free energy it follows, and the PAW files F, O and Zr_sv.", "search": "The kicked atoms are given one common velocity, and the rest start still, at 0 K. Velocity Verlet moves them on VASP's forces, with no thermostat and a time step that keeps each move under about 0.1 Å. As bonds stretch, the electrons are solved again from spin-polarised starts, and a lower state is taken. A trial near the threshold then goes back to about where that state became the lower. The energy that it still gains is added to the outward motion of the kicked atoms and their ligands. A trial ends once the leading atom has turned back, or has come clear, with whatever it carries, by 2.5 Å more than the covalent radii's sum and at least 4 Å, or by 0.8 Å less once it's over the whole slab and pulled by under 0.2 eV/Å. One that does neither in 1.6 ps or 700 steps, or that nears the slab's next image, counts as not leaving. One that is clear counts as leaving if it has energy to spare. That is its kinetic energy along the normal, less the binding that remains and the numerical drift of the total energy, of which a hot molecule, or one with atoms that weren't kicked, is charged only its rise's share. The binding comes from the slab and the fragment calculated apart, each neutral and as it stands. Kicks are tried until one that takes it off and one that doesn't lie within 6%. That assumes that a stronger kick never does less, which can fail where the atom runs into others or can take them with it. Where that seemed likely, a weaker kick was tried too.", "limits": "This is one site and one direction, and counts only the first flight. What leaves is taken to be neutral, and the electrons stay in their lowest state that was found. Their total spin is free to change, which a real flight may be too quick for, and would then cost more. There are no vibrations, which would spread the threshold, and no spin–orbit coupling, which would lower it for a heavy open-shell atom. It isn't the ion energy at which sputtering begins, since an ion passes on only part of its energy, and that has to be turned outwards.", "check_against_measurements": "Three thresholds in r²SCAN were checked against electron-beam damage. A threshold's largest part is the energy to free an atom, which was checked by 24 elements' cohesive energies, without zero-point or spin–orbit terms. In r²SCAN those are a mean of 0.36 eV (6%) off, and the differences between elements 0.51 eV (25%), of which 94% have the right sign. The three thresholds meet the marks that were set beforehand, and those differences miss theirs, of 20%. Neither check has a surface of this sort, so it's unchecked.", "slab": "Zr₃₂F₁₆O₅₆, over 107 Å². The slab was cut from the bulk crystal, with 4 trilayers, of which the lowest is held. Water was split on it, at places that were sought with the learned potential PET-MAD and ranked in r²SCAN+rVV10, and each OH was then replaced by F. Its back has the same ending, which is held too. Its lattice is r²SCAN+rVV10's, from our DFT code. Its free atoms were relaxed in r²SCAN in VASP, to a largest force of 0.04 eV/Å.", "threshold_in_r²SCAN": {"eV": 10.1, "between_eV": [9.886, 10.43], "found": "where the spare energy vanishes, by interpolation", "the_O_leaves_just_above_it_as": "O", "ratio_to_the_frozen_removal_energy": 1.08}, "the_kicked_atoms": {"about": "In r²SCAN, before the kick. Bonds are judged by distance, up to 1.25 times the covalent radii's sum, but none is counted between a compound's cations, and only one for an H on a non-metal. Bader's charges scatter by about 0.1 e between like atoms.", "kicked_mass_Da": 16.0, "depth_of_the_O_under_the_highest_atom_Å": 0.22, "bonds_to_the_rest_Å": {"O–Zr": [1.94, 1.97]}, "Bader_charges_e": {"the_kicked_O": -1.17, "mean_of_the_atoms_that_hold_it": {"Zr": 2.67}}, "the_slab's_gap_on_these_k_points_eV": 4.43}, "frozen_removal_energy": {"about": "The energy to take the kicked atoms far away with every atom frozen, theirs and the slab's, as single points on the r²SCAN structure. The slab and the free atoms are each neutral, and each the lowest that a few starting spins led to. The other methods start from r²SCAN's electronic states, and only rVV10 has long-range dispersion. Nothing relaxes, so it's more than a desorption energy.", "eV": {"r²SCAN": 9.35, "r²SCAN+rVV10": 9.43, "PBEsol": 9.79, "RPBE": 8.84, "HSE06": 9.09}, "the_methods": "agree that it costs energy", "spread_eV": 0.95, "spread_%_of_r²SCAN's": 10.1, "moments_in_r²SCAN_μB": {"free O": 2, "the slab that is left": 0.0}}, "trials_in_r²SCAN": [{"kick_eV": 9.886, "outcome": "O comes clear, but would fall back", "after_fs": 99, "steps_calculated": 54, "highest_rise_Å": 3.76, "kinetic_energy_along_the_normal_eV": 0.16, "binding_that_remains_eV": 0.3, "spare_eV": -0.22, "gained_by_changes_of_spin_state_eV": 0.05, "drift_of_the_total_energy_%_of_the_kick": 0.7}, {"kick_eV": 10.43, "outcome": "O leaves", "after_fs": 70, "steps_calculated": 48, "highest_rise_Å": 3.73, "kinetic_energy_along_the_normal_eV": 0.8, "binding_that_remains_eV": 0.31, "spare_eV": 0.4, "gained_by_changes_of_spin_state_eV": 0.06, "drift_of_the_total_energy_%_of_the_kick": 0.9}, {"kick_eV": 13.39, "outcome": "O leaves", "after_fs": 44, "steps_calculated": 42, "highest_rise_Å": 3.74, "kinetic_energy_along_the_normal_eV": 3.93, "binding_that_remains_eV": 0.32, "spare_eV": 3.53, "gained_by_changes_of_spin_state_eV": 0.23, "drift_of_the_total_energy_%_of_the_kick": 0.6}], "the_slowest_flight_that_left": {"about": "In r²SCAN, after the kick of 10.43 eV. The rise, the kinetic energy and the pull are along the normal, for the centre of mass of the kicked atoms with any ligands that hung on them, less any that have broken away. Their moment is that within the PAW spheres, which hold only part of it.", "columns": ["fs", "rise_Å", "kinetic_energy_eV", "the_cell's_potential_energy_eV", "pull_back_eV_per_Å", "moment_μB"], "rows": [[4.94, 0.54, 8.61, 1.84, 5.7, 0.0], [10.75, 1.07, 5.32, 5.02, 6.13, 0.0], [16.94, 1.5, 3.45, 6.76, 2.33, 0.93], [25.94, 2.03, 2.32, 7.86, 1.9, 1.05], [36.87, 2.55, 1.53, 8.62, 1.16, 1.19], [49.99, 3.06, 1.07, 9.06, 0.66, 1.29], [65.07, 3.57, 0.84, 9.28, 0.34, 1.35]], "hardest_pull_eV_per_Å": 6.38, "at_a_rise_of_Å": 0.8, "as_O_comes_clear": {"angle_from_the_normal_deg": 21, "kinetic_energy_of_its_sideways_motion_eV": 0.12, "kinetic_energy_of_the_slab_eV": 0.28, "largest_move_of_an_atom_of_the_slab_Å": 0.23}}, "least_energy_of_a_particle_that_could_give_the_kick": {"about": "By the kinematics of one elastic head-on collision, from the r²SCAN threshold. They hold only for one direct hit from behind the atom, as by an electron that has crossed a thin foil, and aren't thresholds for a plasma's ions.", "an_ion_eV": {"He": 15.7, "Ne": 10.2, "Ar": 12.3, "Kr": 18.7, "Xe": 26.0}, "an_electron_keV": 68.8}, "tests_of_the_method": {"The frozen removal energy in r²SCAN on a shifted 2×2 mesh": {"eV": 9.36, "difference_eV": 0.01, "difference_%": 0.1}}, "structure": {"about": "In Å, with atoms counted from 0.", "cell": [[10.255, 0.0, 0.0], [0.0, 10.464, 0.0], [0.0, 0.0, 24.5]], "symbols": ["F", "F", "F", "F", "O", "O", "O", "O", "F", "F", "F", "F", "Zr", "Zr", "Zr", "Zr", "Zr", "Zr", "Zr", "Zr", "O", "O", "O", "O", "O", "O", "O", "O", "O", "O", "O", "O", "O", "O", "O", "O", "Zr", "Zr", "Zr", "Zr", "Zr", "Zr", "Zr", "Zr", "O", "O", "O", "O", "O", "O", "O", "O", "O", "O", "O", "O", "O", "O", "O", "O", "Zr", "Zr", "Zr", "Zr", "Zr", "Zr", "Zr", "Zr", "O", "O", "O", "O", "O", "O", "O", "O", "O", "O", "O", "O", "O", "O", "O", "O", "Zr", "Zr", "Zr", "Zr", "Zr", "Zr", "Zr", "Zr", "F", "F", "F", "F", "O", "O", "O", "O", "F", "F", "F", "F"], "positions": [[4.083, 1.178, 2.0], [9.21, 6.41, 2.0], [9.21, 1.178, 2.001], [4.082, 6.41, 2.001], [9.414, 3.775, 2.249], [4.286, 3.775, 2.25], [4.286, 9.007, 2.25], [9.413, 9.007, 2.25], [1.43, 0.992, 2.605], [1.429, 6.222, 2.605], [6.557, 0.99, 2.606], [6.558, 6.223, 2.606], [3.063, 10.194, 3.159], [3.063, 4.962, 3.159], [8.192, 4.962, 3.159], [8.191, 10.194, 3.16], [0.014, 2.413, 3.381], [0.015, 7.645, 3.381], [5.142, 2.413, 3.381], [5.143, 7.645, 3.382], [1.687, 8.81, 3.772], [6.816, 3.578, 3.772], [1.687, 3.578, 3.772], [6.815, 8.811, 3.773], [3.662, 6.481, 4.479], [3.662, 1.249, 4.48], [8.79, 6.48, 4.48], [8.789, 1.249, 4.48], [9.201, 3.918, 4.792], [4.073, 3.918, 4.792], [4.073, 9.151, 4.793], [9.201, 9.15, 4.793], [0.892, 6.83, 5.277], [0.892, 1.598, 5.277], [6.02, 1.598, 5.277], [6.02, 6.831, 5.277], [2.493, 8.032, 5.703], [2.492, 2.8, 5.703], [7.62, 2.8, 5.703], [7.62, 8.032, 5.703], [4.767, 5.459, 6.133], [4.767, 0.227, 6.133], [9.894, 5.459, 6.133], [9.894, 0.227, 6.133], [1.287, 9.474, 6.499], [6.415, 4.242, 6.499], [1.287, 4.242, 6.499], [6.415, 9.474, 6.499], [3.198, 6.565, 7.087], [8.325, 6.566, 7.088], [3.198, 1.333, 7.087], [8.325, 1.333, 7.088], [3.654, 9.116, 7.393], [8.781, 9.116, 7.393], [3.654, 3.884, 7.393], [8.781, 3.884, 7.393], [5.562, 0.974, 7.988], [0.435, 6.206, 7.988], [0.435, 0.974, 7.988], [5.562, 6.206, 7.988], [2.089, 10.223, 8.351], [2.089, 4.991, 8.351], [7.216, 10.223, 8.351], [7.216, 4.991, 8.351], [4.355, 2.425, 8.781], [4.355, 7.657, 8.781], [9.483, 7.657, 8.781], [9.482, 2.425, 8.781], [5.972, 3.604, 9.192], [0.844, 8.836, 9.192], [5.972, 8.836, 9.192], [0.844, 3.604, 9.192], [2.771, 1.303, 9.704], [7.899, 1.303, 9.704], [7.898, 6.535, 9.705], [2.771, 6.535, 9.704], [3.204, 9.209, 10.0], [3.204, 3.976, 10.0], [8.331, 9.209, 10.0], [8.332, 3.976, 10.0], [5.14, 1.67, 10.741], [0.012, 6.902, 10.74], [0.012, 1.67, 10.74], [5.139, 6.902, 10.74], [6.832, 2.801, 11.103], [6.832, 8.033, 11.103], [1.705, 2.801, 11.103], [1.705, 8.033, 11.104], [3.773, 0.273, 11.347], [3.772, 5.505, 11.347], [8.9, 5.505, 11.347], [8.9, 0.273, 11.347], [5.438, 4.26, 11.848], [5.438, 9.493, 11.847], [0.31, 4.261, 11.847], [0.31, 9.493, 11.848], [2.532, 1.444, 12.265], [7.659, 1.444, 12.265], [7.659, 6.676, 12.265], [2.532, 6.676, 12.265], [7.904, 4.036, 12.487], [2.776, 9.268, 12.487], [2.776, 4.036, 12.487], [7.904, 9.269, 12.487]], "held_atoms": [0, 1, 2, 3, 4, 5, 6, 7, 8, 9, 10, 11, 12, 13, 14, 15, 16, 17, 18, 19, 20, 21, 22, 23, 24, 25, 26, 27], "kicked_atoms": [96], "direction_of_the_kick": [0, 0, 1], "moves_of_over_0.2_Å_by_the_end_of_the_trial_at_10.43_eV": {"Zr 88": [-0.05, 0.07, 0.2], "O 96": [0.58, -0.25, 3.73], "F 101": [-0.13, 0.13, 0.14], "F 102": [0.08, -0.2, 0.09]}}, "run_times": ["r²SCAN relaxation in VASP (104 atoms): 657 s on 32 vCPUs (Intel Xeon).", "single point in VASP (r²SCAN), 7 runs (103 to 104 atoms): 114 to 1,300 s each on 32 vCPUs (AMD EPYC).", "single points of a free atom or molecule in VASP, in several spin states (r²SCAN) (1 atoms): 37 s on 16 vCPUs (AMD EPYC).", "a leg of a r²SCAN trajectory in VASP, 6 runs (104 atoms): 2,010 to 4,787 s each on 32 vCPUs (AMD EPYC, Intel Xeon).", "single points in VASP (r²SCAN, r²SCAN+rVV10, PBEsol, RPBE), 2 runs (103 to 104 atoms): 199 to 336 s each on 32 vCPUs (AMD EPYC).", "single points of a free atom or molecule in VASP, in several spin states (r²SCAN, r²SCAN+rVV10, PBEsol, RPBE) (1 atoms): 45 s on 16 vCPUs (AMD EPYC).", "r²SCAN single point in VASP, with Bader's charges by critic2 (104 atoms): 147 s on 32 vCPUs (AMD EPYC).", "single points in VASP (r²SCAN, HSE06), 2 runs (103 to 104 atoms): 850 to 1,009 s each on 32 vCPUs (AMD EPYC).", "single points of a free atom or molecule in VASP, in several spin states (r²SCAN, HSE06) (1 atoms): 55 s on 16 vCPUs (AMD EPYC)."]}